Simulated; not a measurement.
{"formula": "Ti4CAs2P", "space_group": "P-3m1", "property": "electric field gradients and quadrupole couplings", "method": {"name": "r²SCAN", "program": "dft", "known_error": "In our tests on 74 crystals, 83 quadrupole couplings of various elements lay typically 10% from the measured ones, and within 25% four times in five, though small ones can be far off."}, "notes": ["The gradients are for atoms at rest. Vzz is the tensor's principal value of largest size. A coupling is the size of eQVzz/h, for the isotope's tabulated quadrupole moment Q (Stone, IAEA, INDC(NDS)-0833, 2021). A site's number counts its element's sites in the structure's order."], "caution": "Some of these results are doubtful; see the notes after them.", "structure": {"cell": {"a": 3.379, "c": 11.904}, "sites": [["Ti", "2d", "1/3", "2/3", 0.0927], ["Ti", "2d", "1/3", "2/3", 0.3818], ["C", "1a", 0, 0, 0], ["As", "2d", "1/3", "2/3", 0.76], ["P", "1b", 0, 0, 0.5]], "relaxed_in": "r²SCAN", "starting_structure": "a calculated one from the Open Quantum Materials Database"}, "values": {"sites": {"Ti1": {"Vzz_1e21_V_per_m2": -0.42, "asymmetry": 0.0, "isotope": "49Ti", "quadrupole_coupling_size_MHz": 2.54, "highest_NQR_line_MHz": 0.544}, "Ti2": {"Vzz_1e21_V_per_m2": -0.96, "asymmetry": 0.0, "isotope": "49Ti", "quadrupole_coupling_size_MHz": 5.71, "highest_NQR_line_MHz": 1.22}, "C": {"Vzz_1e21_V_per_m2": 0.26, "asymmetry": 0.0}, "As": {"Vzz_1e21_V_per_m2": -4.68, "asymmetry": 0.0, "Vzz_axis": "along c", "isotope": "75As", "quadrupole_coupling_size_MHz": 35.2, "highest_NQR_line_MHz": 17.6}, "P": {"Vzz_1e21_V_per_m2": 0.27, "asymmetry": 0.0}}}, "ground_state": {"method": "r²SCAN", "program": "dft", "energy_above_hull_meV_per_atom": 61, "magnetic_order": "none"}, "notes_on_the_results": {"notes": ["By Löwdin's projections, As's p orbital along the axis of Vzz holds 1.34 electrons, and the two across it 1.26 each on average. These counts move charge from anions to cations, so they compare only between sites with like neighbours, and to about 0.03 electron. In our tests an imbalance of under 0.2 electron followed the gradient poorly.", "At Ti1, Ti2, C and P, a coarser mesh of k-points may change the gradient by up to a quarter, or by 0.04 × 10²¹ V/m² where it is small."]}, "run_times": {"this_property": ["r²SCAN single point with electric field gradients, 2 runs (8 atoms): 12 s (1,800 k-points) and 22 s (4,032 k-points) on 16 vCPUs (Intel Xeon).", "r²SCAN single point (8 atoms, 972 k-points): 23 s on 4 vCPUs (Intel Xeon).", "Together these used 11 vCPU-minutes."]}}